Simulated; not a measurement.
{"formula": "Li3Mn(PO4)2", "space_group": "C2/c", "property": "band gap", "method": {"name": "HSE06, without phonons or spin–orbit coupling", "program": "dft", "known_error": "In our tests on 44 magnetic insulators of 3d metals, HSE06 missed the measured gap, mostly an edge of absorption, by 0.7 eV on average, and was usually too wide."}, "notes": ["The least direct gap is taken within one spin.", "Excitations within a partly filled d shell can absorb light far below this gap.", "Coordinates of k are in the reciprocal axes of the conventional cell.", "The remaining notes are on the crystal's structure and ground state.", "r²SCAN+U can choose the wrong magnetic order, or give one to a crystal that really has none."], "caution": "The crystal's structure or ground state is in some doubt; see the notes after the results.", "structure": {"cell": {"a": 8.868, "b": 4.66, "c": 13.638, "beta": 99.76}, "sites": [["Li", "4e", 0, 0.0146, 0.25], ["Li", "8f", 0.1672, 0.4931, 0.6643], ["Mn", "4a", 0, 0, 0], ["P", "8f", 0.1569, 0.4952, 0.3833], ["O", "8f", 0.0379, 0.264, 0.8586], ["O", "8f", 0.1099, 0.3196, 0.4683], ["O", "8f", 0.1676, 0.3004, 0.294], ["O", "8f", 0.1843, 0.1418, 0.0839]], "relaxed_in": "r²SCAN+U (U = 1.7 eV on Mn)", "starting_structure": "a calculated one from the Alexandria database"}, "values": {"band_gap_eV": 3.6, "gap_type": "indirect, but nearly direct", "valence_top_at": "zone-boundary point k = (0.5, 0.5, 0)", "conduction_bottom_at": "zone-boundary point k = (1, 0, 0)", "least_direct_gap_eV": 3.62, "least_direct_gap_at": "zone-boundary point k = (0.5, 0.5, 0)", "sizes_of_the_largest_moments_within_atomic_spheres_μB": {"Mn": 3.27}}, "ground_state": {"method": "r²SCAN+U", "program": "dft", "energy_above_hull_meV_per_atom": 19, "band_gap_eV": 2.02, "magnetic_order": "ferromagnetic", "kind_of_order_is_decided_in_this_method": false}, "notes_on_the_results": {"notes": ["Both edges belong to the majority spin.", "The remaining notes are on the crystal's structure and ground state.", "The magnetic order is undecided, since the lowest states are too close to rank with confidence.", "The gap depends on the order: in r²SCAN+U and on the same k-points, another state, with opposed spins and no net moment, has a gap that is 0.06 eV wider."]}, "run_times": {"this_property": ["HSE06 single point with band energies (28 atoms, 30 k-points, bands at 4 k-points, spin-polarised): 47 s on 16 vCPUs (Intel Xeon)."]}}